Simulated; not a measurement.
{"material": "amorphous In₉₂Sn₈ oxide", "family": "amorphous oxide semiconductors", "design": {"base": "In", "second": "Sn", "second_percent": 8, "third": null, "third_percent": 0, "fourth": null, "fourth_percent": 0}, "nominal_atomic_percent": {"In": 36.22, "O": 60.63, "Sn": 3.15}, "method": "One cell of this glass, which learned potentials quenched from the melt and DFT then relaxed. One cell's values scatter about the glass's. Springs kept the hot anions from pairing. So fast a quench leaves more disorder than a real glass has, and the composition may really crystallise or unmix. VASP then calculated the cells in r²SCAN+rVV10 at one k-point, without spin. A cell counts as relaxed if no force is over 0.15 eV/Å. A learned potential proposes how the ions follow a strain or a field, and directions in which it slides are pinned. That can leave one cell's modulus a fifth too high. The moduli are Voigt's averages, an upper bound. Neighbours are counted within 1.32 times the cation's usual distance to its three nearest anions, and their means are over the cations. The mean bond length averages each kind of bond's median. The formation energy is from the elements' crystals and molecules, whose runs had their own cutoff and k-meshes, with no correction. The electrons' responses are plain r²SCAN's. ε∞ is from our DFT code, by perturbation theory on a 3×3×3 mesh, with the cells as VASP had relaxed them. The ions' part of κ is VASP's, with Born charges from a finite field at one k-point. The spectrum is VASP's, of independent electrons on a 3×3×3 mesh, with the empty bands raised by HSE06's shift. Tauc's line is fitted where α is 30,000 to 200,000 per cm, and no gap is given where it ends well below the cells' lowest transitions. The index is at 633 nm, from our DFT code's ε∞, with that spectrum's dispersion.", "check_against_measurements": {"summary": "Against measurements on dense films and bulk glasses of oxides and oxynitrides, this method's mean error, and its root-mean-square error in a change, were: density 1% low and 5% (45 cases); Young's modulus 18% low and 21% (29 cases); index 1% high and 3% (34 cases); dielectric constant κ 3% low and 37% (76 cases); Tauc gap 13% low and 23% (31 cases, and 1 with no value). Over amorphous materials of all sorts, they were 1% high and 2% for 50 bond lengths, and 1% high and 13% for 53 coordination numbers. No formation energy or thermal conductivity was compared. Those cases had ε∞ from VASP's finite field at one k-point, so the index and κ with our DFT code's ε∞ haven't been compared with measurements.", "properties": {"density": {"bar": "met", "least_change_taken_as_resolved": "12%"}, "Young's modulus": {"bar": "missed, with an error in a change of 21% (23% among films), against a bar of 11% and 64% for predicting no change", "least_change_taken_as_resolved": "26%"}, "refractive index": {"bar": "missed, with an error in a change of 4.1% among films, against a bar of 3.5% and 19% for predicting no change", "least_change_taken_as_resolved": "7%"}, "dielectric constant κ": {"bar": "missed, with an error in a change of 37% (45% among films), against a bar of 15% and 90% for predicting no change", "least_change_taken_as_resolved": "57%"}, "mean bond length": {"bar": "missed, with an error in a change of 2.7% among films, against a bar of 2% and 22% for predicting no change", "least_change_taken_as_resolved": "4%"}, "mean coordination number": {"bar": "missed, with an error in a change of 13% (15% among films), against a bar of 10% and 69% for predicting no change", "least_change_taken_as_resolved": "17%"}}}, "atoms_in_the_cell": {"In": 36, "O": 60, "Sn": 3}, "density_g_per_cm3": 6.894, "youngs_modulus_gpa": 119.147, "mean_coordination": 5.744, "mean_bond_length_angstrom": 2.162, "formation_energy_ev_per_atom": -1.796, "static_dielectric_constant": 15.299, "refractive_index": 2.192, "bulk_modulus_gpa": 113.836, "shear_modulus_gpa": 44.942, "electronic_dielectric_constant": 4.494, "hse06_gap_between_levels_at_gamma_ev": 2.172, "failures": [], "structure_from_the_learned_potential": {"cubic_cell_side_angstrom": 10.953, "positions_angstrom": {"In": [[5.379, 4.072, 3.04], [3.11, 8.042, 7.88], [3.389, 1.688, 8.265], [1.576, 5.002, 8.485], [6.38, 7.42, 9.072], [0.285, 7.953, 9.759], [3.747, 10.095, 5.354], [5.706, 6.677, 5.679], [8.422, 7.83, 0.788], [9.357, 7.553, 7.048], [10.7, 4.695, 5.093], [4.741, 4.631, 8.37], [5.611, 8.207, 2.476], [2.896, 4.488, 5.47], [5.33, 1.933, 5.614], [8.674, 1.094, 5.225], [0.535, 9.819, 4.879], [2.892, 9.413, 1.872], [8.4, 9.076, 4.161], [0.865, 3.76, 2.221], [8.34, 2.529, 1.704], [6.27, 9.921, 7.211], [2.913, 1.615, 3.276], [3.234, 6.088, 0.312], [8.039, 5.849, 3.385], [9.487, 5.147, 9.684], [8.481, 10.475, 10.133], [7.534, 2.329, 8.895], [2.629, 7.363, 4.35], [7.814, 4.258, 6.363], [5.346, 10.37, 10.313], [0.126, 6.772, 2.32], [10.785, 10.937, 1.713], [0.743, 1.958, 5.96], [6.426, 5.08, 0.222], [4.074, 2.758, 0.227]], "O": [[8.679, 3.937, 8.177], [1.374, 5.798, 4.527], [10.098, 4.878, 2.983], [1.579, 9.321, 8.747], [4.127, 3.155, 6.935], [4.819, 0.526, 4.051], [7.299, 4.273, 1.995], [7.131, 2.234, 6.576], [6.869, 7.532, 4.239], [10.543, 0.183, 6.421], [1.236, 8.429, 3.045], [4.967, 6.118, 9.884], [7.524, 1.68, 3.49], [4.081, 3.103, 4.333], [6.821, 0.245, 8.902], [10.0, 8.46, 5.37], [4.789, 8.474, 6.356], [9.194, 7.544, 2.766], [5.212, 2.176, 1.923], [7.496, 0.821, 0.721], [9.936, 10.735, 3.673], [6.777, 6.746, 1.627], [4.022, 0.989, 10.052], [9.795, 9.527, 0.568], [4.551, 4.69, 1.201], [7.443, 10.429, 5.553], [6.287, 5.581, 7.333], [5.938, 3.415, 9.802], [2.103, 6.785, 9.613], [4.571, 0.368, 6.905], [3.111, 3.724, 9.437], [1.387, 1.431, 7.936], [4.176, 5.916, 4.426], [1.349, 3.023, 4.165], [2.13, 8.72, 5.926], [8.791, 3.248, 10.684], [9.737, 2.845, 5.491], [4.85, 10.289, 1.376], [9.036, 5.834, 5.645], [7.827, 6.275, 10.129], [1.812, 0.085, 2.229], [7.406, 8.122, 7.421], [3.965, 8.841, 3.653], [6.678, 4.719, 4.612], [2.071, 0.462, 4.989], [10.6, 6.431, 8.313], [10.447, 2.127, 1.498], [2.433, 2.657, 1.513], [10.268, 6.788, 0.247], [1.657, 5.59, 1.594], [0.347, 4.052, 9.949], [3.899, 7.819, 1.156], [3.206, 5.921, 7.266], [4.829, 8.939, 8.877], [0.532, 0.501, 10.429], [1.148, 4.004, 6.672], [7.141, 9.665, 2.594], [9.446, 1.147, 9.007], [7.067, 8.936, 10.512], [9.807, 9.261, 8.719]], "Sn": [[6.209, 0.489, 2.423], [0.202, 10.798, 8.398], [10.582, 2.265, 10.331]]}}, "structure_relaxed_by_dft": {"cubic_cell_side_angstrom": 10.949, "positions_angstrom": {"In": [[5.372, 4.094, 3.046], [3.111, 8.046, 7.868], [3.394, 1.699, 8.243], [1.579, 5.005, 8.475], [6.377, 7.421, 9.074], [0.286, 7.956, 9.739], [3.745, 10.093, 5.351], [5.696, 6.662, 5.689], [8.41, 7.826, 0.795], [9.346, 7.552, 7.043], [10.709, 4.695, 5.082], [4.756, 4.633, 8.369], [5.595, 8.177, 2.494], [2.921, 4.485, 5.466], [5.357, 1.936, 5.591], [8.674, 1.089, 5.241], [0.531, 9.817, 4.883], [2.879, 9.413, 1.861], [8.39, 9.07, 4.154], [0.878, 3.752, 2.213], [8.333, 2.54, 1.734], [6.266, 9.926, 7.212], [2.889, 1.598, 3.293], [3.24, 6.083, 0.289], [8.046, 5.843, 3.409], [9.488, 5.151, 9.686], [8.468, 10.466, 10.132], [7.526, 2.324, 8.896], [2.629, 7.354, 4.329], [7.831, 4.245, 6.367], [5.325, 10.362, 10.309], [0.121, 6.762, 2.291], [10.755, 10.929, 1.723], [0.731, 1.964, 5.967], [6.437, 5.071, 0.232], [4.085, 2.758, 0.232]], "O": [[8.684, 3.932, 8.188], [1.405, 5.763, 4.504], [10.103, 4.873, 2.971], [1.565, 9.328, 8.702], [4.159, 3.163, 6.924], [4.805, 0.53, 4.035], [7.312, 4.291, 2.023], [7.139, 2.218, 6.597], [6.868, 7.516, 4.251], [10.518, 0.194, 6.426], [1.229, 8.41, 3.026], [4.973, 6.117, 9.884], [7.514, 1.669, 3.517], [4.073, 3.097, 4.321], [6.809, 0.247, 8.906], [9.995, 8.463, 5.373], [4.786, 8.474, 6.347], [9.192, 7.541, 2.766], [5.286, 2.212, 1.895], [7.544, 0.813, 0.745], [9.917, 10.734, 3.684], [6.765, 6.738, 1.627], [4.03, 1.006, 10.03], [9.784, 9.513, 0.568], [4.549, 4.695, 1.202], [7.441, 10.416, 5.555], [6.313, 5.582, 7.346], [5.942, 3.416, 9.805], [2.108, 6.799, 9.587], [4.575, 0.377, 6.892], [3.113, 3.749, 9.439], [1.391, 1.434, 7.932], [4.198, 5.915, 4.374], [1.33, 2.994, 4.155], [2.124, 8.699, 5.91], [8.782, 3.269, 10.707], [9.717, 2.863, 5.497], [4.809, 10.332, 1.366], [9.037, 5.832, 5.627], [7.827, 6.281, 10.127], [1.781, 0.069, 2.265], [7.402, 8.131, 7.428], [3.951, 8.847, 3.643], [6.67, 4.689, 4.639], [2.064, 0.458, 5.018], [10.605, 6.424, 8.298], [10.441, 2.129, 1.518], [2.448, 2.634, 1.518], [10.268, 6.786, 0.23], [1.655, 5.579, 1.558], [0.351, 4.041, 9.935], [3.894, 7.82, 1.145], [3.242, 5.922, 7.24], [4.811, 8.936, 8.875], [0.521, 0.498, 10.436], [1.164, 4.005, 6.666], [7.108, 9.648, 2.596], [9.436, 1.159, 9.014], [7.044, 8.933, 10.523], [9.792, 9.263, 8.715]], "Sn": [[6.204, 0.489, 2.416], [0.187, 10.811, 8.4], [10.564, 2.269, 10.354]]}}, "run_times": ["melt and quench on the learned potential PET-MAD-S 1.6 (102 atoms): 3,365 s on 16 vCPUs (AMD EPYC).", "r²SCAN response to a field in our DFT code, 4 runs (99 atoms): 30 to 38 s each on one H100."]}